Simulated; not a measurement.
{"material": "amorphous SiO₂/largely crystalline HfO₂ with an oxide layer of 50% Ba and 50% Ta", "family": "dipole layers between amorphous silica and largely crystalline hafnia", "design": {"dopant": "Ta", "codopant": "Ba", "share": 50}, "added_cations_1e14_per_cm2": {"Ba": 3.63, "Ta": 3.63}, "method": "Learned potentials made this structure. NEP89 quenched the two films, and PET-MAD relaxed them, and then, with every mass set to 25 u, melted the middle of the stack at 5000 K, held it at 3200 K for 4.5 ps, cooled it to 1400 K in 9 ps and then to 100 K, and relaxed it. r²SCAN at 500 eV (PAW, Γ point, dipole correction) then relaxed it for up to 12 steps, towards 0.12 eV/Å. Atoms tagged 0 stayed where the potentials put them, and those tagged 2 moved as one body. The undoped stacks' and crystalline oxides' values were calculated beforehand in the DFT code, with the same PAW files. A threshold shift is the vacuum step of a blank, which is the same stack with a layer of HfO₂, less this stack's.", "check_against_measurements": "This method missed its check: for six elements, differences between mean shifts were 0.32 V off, where 0.25 was allowed and predicting no change gives 0.44. That supports a large change's direction, and not its size. The other quantities are unchecked. No measured shift was compared for Ba.", "limits": "There is no silicon channel, gate metal or fixed charge, and the layer was put at the interface by hand. The potentials have no explicit long-range electrostatics. PET-MAD's energies favour large dipoles more than r²SCAN's do, so it probably exaggerates differences between layers. The slab's free faces can set its gap. The melt's height is fixed by an assumed volume for each oxide, which the added thickness mostly repeats.", "note": "This is one small glass. Its step scatters from glass to glass by 0.6 to 1.2 V, depending on the layer, so only the mean of many is a prediction. A state's shares are as the DFT code divides it among the atoms, and another division would give other shares.", "zero_of_the_shifts": "The blank only adds HfO₂ to HfO₂, which should shift nothing, yet its vacuum step lies 0.26 ± 0.05 V from that of the stack with no layer, for an unknown cause. So the zero of these shifts is unsure by about that much, and those from the blank were mostly more negative than the measured ones.", "threshold_shift_of_all_cells_V": {"mean": -0.731, "standard_error": 0.082, "cells": 128, "mean_from_the_stack_with_no_layer": -0.466}, "r2SCAN": {"vacuum_step_hafnia_less_silica_eV": -0.59, "slab_gap_eV": 4.117, "highest_filled_state_shares": {"O": 0.95, "Si": 0.0, "Hf": 0.03, "Ta": 0.01, "Ba": 0.01}, "lowest_empty_state_shares": {"O": 0.36, "Si": 0.03, "Hf": 0.01, "Ta": 0.6, "Ba": 0.01}, "threshold_shift_V": -1.028, "largest_force_left_eV_per_angstrom": 0.085, "dopants": {"Ba": {"effective_coordination_number": 6.54, "oxygen_bond_angstrom": 2.763, "share_of_its_oxygens_on_Si": 0.42, "share_of_its_oxygens_on_Hf": 0.5}, "Ta": {"effective_coordination_number": 4.62, "oxygen_bond_angstrom": 1.918, "share_of_its_oxygens_on_Si": 0.4, "share_of_its_oxygens_on_Hf": 0.4}}, "Si_O_Si_bridges": 43, "oxygens_on_one_Si": 10, "O_O_bonds": 0}, "structure_from_the_learned_potentials": {"cell_angstrom": [10.5, 10.5, 30.0], "elements": "O O O O O O Si Si O Si Si O Si Si O O O Si O O O O O Si O Si O O O O O O Si O O Si Si Si O Si O O O O Si O O O Si O O Si Si Si O Si O O O Si O Si O O O Si O O O Si O O O Hf O Hf O O Hf O O O O O Hf Hf O O O O O O Hf O Hf O O O O Hf O O O O O O Hf Hf Hf Hf O O Hf O O O Hf Hf O O O Hf O O O Hf Hf Hf O Hf O O O Hf Hf O O Hf O O O O O Hf Ta O O O O O Ta Ba O O O Ba O O O Ta Ba O Ba O O Ta", "tags": "0100101101011100000011111000011001011101100101010000111000100011111111112112211222121222121121121111222111121211222221222121222221211211121121111111111111111111111111", "positions_angstrom": [[6.141, 8.973, 7.523], [8.513, 7.349, 15.197], [9.391, 1.949, 9.283], [10.166, 5.298, 6.477], [0.894, 7.843, 10.156], [6.963, 2.756, 8.636], [8.344, 3.208, 9.392], [1.413, 7.594, 15.002], [1.742, 6.793, 5.705], [4.446, 8.637, 10.606], [8.683, 5.002, 7.083], [9.091, 0.36, 11.488], [9.742, 3.134, 13.684], [3.458, 9.297, 13.216], [5.403, 3.307, 6.678], [3.148, 7.397, 7.882], [1.824, 9.548, 8.206], [3.17, 6.574, 6.477], [3.683, 3.306, 8.656], [4.172, 9.455, 9.272], [5.91, 9.031, 11.165], [10.448, 3.759, 12.343], [9.432, 6.121, 10.592], [3.575, 3.33, 10.346], [4.357, 7.033, 10.447], [0.199, 6.823, 6.227], [8.494, 9.266, 6.799], [4.538, 7.1, 5.749], [6.724, 8.22, 5.228], [3.884, 2.096, 11.372], [2.3, 4.21, 13.486], [7.877, 6.436, 6.862], [0.592, 8.653, 8.793], [2.06, 3.718, 10.746], [10.077, 9.801, 9.276], [9.047, 0.397, 9.838], [0.193, 6.903, 11.247], [6.076, 9.737, 12.614], [7.638, 0.006, 9.037], [8.081, 5.426, 11.143], [5.662, 0.787, 12.567], [3.407, 5.007, 6.729], [8.854, 4.558, 8.657], [1.358, 5.924, 11.759], [5.357, 8.448, 6.166], [7.904, 5.791, 12.716], [4.016, 9.436, 6.508], [4.602, 2.729, 14.012], [8.147, 7.855, 6.017], [7.968, 3.675, 6.398], [6.979, 1.038, 6.69], [7.304, 10.127, 7.511], [4.306, 1.616, 12.906], [5.275, 5.767, 10.089], [7.572, 9.709, 13.108], [4.506, 4.257, 7.644], [0.11, 7.644, 7.629], [5.345, 5.358, 8.558], [5.016, 8.943, 13.584], [3.329, 9.028, 7.957], [9.567, 7.525, 5.249], [6.842, 2.643, 7.026], [8.027, 3.811, 10.872], [9.206, 0.057, 14.65], [3.273, 9.069, 11.634], [8.688, 0.409, 13.146], [4.623, 4.503, 10.891], [2.561, 8.212, 13.989], [6.77, 6.117, 10.514], [1.462, 4.35, 12.127], [10.04, 7.52, 12.615], [3.252, 0.405, 13.512], [10.445, 3.717, 24.77], [3.591, 9.302, 19.513], [9.434, 2.972, 19.546], [10.443, 10.407, 23.245], [5.193, 9.289, 22.958], [6.963, 5.891, 21.023], [5.12, 6.634, 20.648], [5.193, 6.567, 22.758], [5.194, 4.037, 22.948], [6.941, 3.718, 24.768], [4.566, 3.187, 18.141], [8.693, 9.292, 22.952], [5.285, 1.504, 20.681], [6.943, 5.156, 23.238], [10.446, 6.523, 24.71], [10.441, 1.274, 24.722], [8.087, 0.791, 18.88], [1.692, 9.287, 22.953], [1.856, 5.569, 19.02], [4.57, 5.924, 18.708], [1.692, 7.815, 24.342], [3.428, 0.139, 21.16], [3.323, 4.11, 19.386], [8.694, 4.042, 22.956], [8.431, 8.55, 19.694], [0.022, 7.984, 20.869], [10.144, 0.047, 17.312], [8.836, 6.768, 20.633], [5.201, 1.316, 22.761], [8.693, 6.57, 22.756], [3.44, 8.963, 24.772], [6.903, 0.12, 21.116], [3.457, 7.864, 20.96], [9.134, 4.445, 14.498], [6.909, 9.704, 18.948], [1.693, 2.568, 24.347], [0.058, 4.456, 18.944], [5.192, 7.816, 24.345], [2.098, 7.444, 16.418], [7.522, 9.244, 17.044], [10.445, 5.154, 23.239], [3.444, 6.521, 24.714], [1.698, 6.564, 22.756], [10.441, 8.965, 24.769], [3.443, 10.402, 23.244], [0.026, 9.293, 19.222], [6.942, 6.524, 24.713], [6.944, 8.966, 24.771], [8.694, 1.322, 22.761], [1.824, 1.406, 20.576], [1.695, 4.035, 22.952], [0.703, 6.162, 14.632], [3.444, 3.715, 24.769], [3.444, 5.153, 23.239], [8.692, 7.82, 24.34], [5.195, 2.57, 24.343], [3.446, 1.273, 24.713], [8.453, 1.669, 20.606], [1.689, 1.315, 22.764], [5.097, 0.276, 19.092], [5.644, 8.277, 19.72], [6.943, 10.408, 23.246], [1.646, 3.937, 15.533], [10.439, 0.406, 20.853], [5.128, 6.952, 15.911], [8.694, 2.569, 24.347], [1.583, 3.026, 19.397], [0.018, 5.41, 21.063], [6.948, 1.275, 24.721], [3.607, 2.64, 20.76], [6.78, 2.751, 20.66], [1.698, 6.826, 20.639], [4.848, 2.876, 16.258], [3.499, 5.309, 21.09], [0.33, 2.524, 14.688], [6.122, 4.204, 15.908], [5.875, 1.423, 16.353], [9.008, 5.747, 18.952], [3.786, 6.79, 17.088], [7.251, 6.227, 17.225], [9.96, 8.073, 17.605], [1.951, 0.178, 19.018], [2.858, 2.472, 16.082], [4.866, 5.383, 13.831], [0.274, 4.123, 16.995], [0.36, 8.775, 15.094], [3.954, 8.638, 17.659], [9.311, 6.318, 13.958], [8.475, 2.134, 16.678], [8.568, 2.061, 13.316], [2.184, 0.07, 16.341], [3.236, 5.085, 16.169], [1.753, 8.266, 19.168], [9.3, 9.204, 16.278]]}, "structure_after_r2SCAN": {"cell_angstrom": [10.5, 10.5, 30.0], "elements": "O O O O O O Si Si O Si Si O Si Si O O O Si O O O O O Si O Si O O O O O O Si O O Si Si Si O Si O O O O Si O O O Si O O Si Si Si O Si O O O Si O Si O O O Si O O O Si O O O Hf O Hf O O Hf O O O O O Hf Hf O O O O O O Hf O Hf O O O O Hf O O O O O O Hf Hf Hf Hf O O Hf O O O Hf Hf O O O Hf O O O Hf Hf Hf O Hf O O O Hf Hf O O Hf O O O O O Hf Ta O O O O O Ta Ba O O O Ba O O O Ta Ba O Ba O O Ta", "tags": "0100101101011100000011111000011001011101100101010000111000100011111111112112211222121222121121121111222111121211222221222121222221211211121121111111111111111111111111", "positions_angstrom": [[6.141, 8.973, 7.523], [8.696, 7.348, 15.185], [9.391, 1.949, 9.283], [10.166, 5.298, 6.477], [0.925, 7.843, 10.134], [6.963, 2.756, 8.636], [8.348, 3.205, 9.396], [1.577, 7.558, 14.95], [1.742, 6.793, 5.705], [4.521, 8.641, 10.59], [8.683, 5.002, 7.083], [9.154, 0.392, 11.456], [9.853, 3.151, 13.676], [3.599, 9.29, 13.201], [5.403, 3.307, 6.678], [3.148, 7.397, 7.882], [1.824, 9.548, 8.206], [3.17, 6.574, 6.477], [3.683, 3.306, 8.656], [4.172, 9.455, 9.272], [6.002, 9.028, 11.112], [10.501, 3.849, 12.342], [9.466, 6.105, 10.567], [3.595, 3.302, 10.337], [4.412, 7.043, 10.425], [0.199, 6.823, 6.227], [8.494, 9.266, 6.799], [4.538, 7.1, 5.749], [6.724, 8.22, 5.228], [3.957, 2.072, 11.34], [2.449, 4.193, 13.383], [7.877, 6.436, 6.862], [0.592, 8.653, 8.793], [2.066, 3.63, 10.716], [10.077, 9.801, 9.276], [9.057, 0.403, 9.824], [0.246, 6.871, 11.211], [6.201, 9.748, 12.556], [7.638, 0.006, 9.037], [8.131, 5.412, 11.166], [5.783, 0.794, 12.475], [3.407, 5.007, 6.729], [8.854, 4.558, 8.657], [1.452, 5.907, 11.646], [5.357, 8.448, 6.166], [7.999, 5.766, 12.739], [4.016, 9.436, 6.508], [4.767, 2.729, 13.95], [8.147, 7.855, 6.017], [7.968, 3.675, 6.398], [6.979, 1.038, 6.69], [7.304, 10.127, 7.511], [4.434, 1.612, 12.86], [5.297, 5.752, 10.096], [7.684, 9.736, 13.079], [4.506, 4.257, 7.644], [0.11, 7.644, 7.629], [5.345, 5.358, 8.558], [5.162, 8.953, 13.538], [3.329, 9.028, 7.957], [9.567, 7.525, 5.249], [6.842, 2.643, 7.026], [8.053, 3.796, 10.88], [9.411, 0.064, 14.552], [3.367, 9.076, 11.628], [8.799, 0.439, 13.108], [4.608, 4.504, 10.88], [2.753, 8.167, 13.968], [6.789, 6.069, 10.555], [1.54, 4.352, 12.077], [10.13, 7.48, 12.584], [3.4, 0.403, 13.492], [10.769, 3.857, 24.623], [3.887, 9.422, 19.356], [9.722, 3.08, 19.375], [10.767, 10.548, 23.097], [5.518, 9.43, 22.81], [7.263, 5.994, 20.874], [5.417, 6.744, 20.509], [5.517, 6.708, 22.611], [5.518, 4.178, 22.801], [7.265, 3.858, 24.62], [4.847, 3.228, 18.052], [9.017, 9.433, 22.805], [5.588, 1.628, 20.524], [7.267, 5.296, 23.091], [10.77, 6.664, 24.563], [10.765, 1.414, 24.574], [8.536, 0.79, 18.79], [2.016, 9.428, 22.806], [2.178, 5.719, 18.852], [4.87, 5.987, 18.573], [2.016, 7.956, 24.194], [3.755, 0.255, 21.011], [3.618, 4.216, 19.264], [9.018, 4.183, 22.808], [8.695, 8.625, 19.604], [0.297, 8.089, 20.747], [10.43, 0.123, 17.144], [9.136, 6.846, 20.489], [5.525, 1.457, 22.613], [9.017, 6.71, 22.608], [3.764, 9.104, 24.625], [7.205, 0.248, 20.968], [3.77, 7.982, 20.795], [9.24, 4.427, 14.534], [7.206, 9.804, 18.84], [2.017, 2.709, 24.199], [0.36, 4.575, 18.816], [5.517, 7.957, 24.197], [2.233, 7.41, 16.378], [7.766, 9.305, 16.949], [10.769, 5.294, 23.091], [3.768, 6.661, 24.566], [2.022, 6.705, 22.608], [10.766, 9.105, 24.622], [3.767, 10.542, 23.096], [0.245, 9.417, 19.127], [7.266, 6.664, 24.566], [7.268, 9.106, 24.623], [9.018, 1.462, 22.614], [2.15, 1.523, 20.436], [2.019, 4.176, 22.804], [0.872, 6.134, 14.553], [3.768, 3.855, 24.622], [3.768, 5.294, 23.092], [9.016, 7.96, 24.193], [5.519, 2.71, 24.196], [3.77, 1.413, 24.566], [8.776, 1.781, 20.474], [2.013, 1.456, 22.616], [5.414, 0.377, 18.944], [5.933, 8.35, 19.512], [7.268, 10.548, 23.098], [1.897, 3.903, 15.435], [10.766, 0.524, 20.732], [5.28, 6.976, 15.795], [9.018, 2.71, 24.2], [1.868, 3.179, 19.328], [0.342, 5.524, 20.906], [7.272, 1.415, 24.574], [3.917, 2.765, 20.639], [7.098, 2.85, 20.442], [1.993, 6.968, 20.495], [5.102, 2.881, 16.166], [3.805, 5.433, 20.948], [0.493, 2.537, 14.613], [6.334, 4.238, 15.795], [6.167, 1.462, 16.267], [9.299, 5.842, 18.793], [3.96, 6.816, 16.998], [7.388, 6.28, 17.203], [10.22, 8.176, 17.538], [2.308, 0.353, 18.858], [3.095, 2.457, 16.02], [5.103, 5.394, 13.762], [0.542, 4.156, 16.887], [0.539, 8.753, 14.981], [4.146, 8.684, 17.506], [9.458, 6.283, 13.959], [8.796, 2.26, 16.658], [8.676, 2.087, 13.298], [2.431, 0.043, 16.242], [3.448, 5.088, 16.073], [2.009, 8.449, 19.075], [9.534, 9.264, 16.186]]}, "run_times": ["melt and quench of 2 cells with the learned potential PET-MAD, 64 runs (166 atoms): 1,967 to 9,373 s each on 4 vCPUs (AMD EPYC, Intel Xeon).", "r²SCAN relaxation, 128 runs (166 atoms): 128 to 1,095 s each on 16 vCPUs (AMD EPYC, Intel Xeon).", "HSE06 single point, 4 runs (166 atoms): 546 to 1,048 s each on 16 vCPUs (AMD EPYC, Intel Xeon)."]}